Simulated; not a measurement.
{"reaction": "Zr(MeCp)(NMe2)3 → Zr(MeCp)(NMe2)2 + NMe2", "what": "Loss of NMe2 from tris(dimethylamido)(methylcyclopentadienyl)zirconium as a radical, in the gas", "ligands": {"MeCp": "methylcyclopentadienyl", "NMe2": "dimethylamido"}, "about": "Each species is calculated as one uncharged molecule in vacuum, in its lowest form found, whatever its form in a real solid, liquid or vapour. Molecules are chosen to fill series, and some have never been made.", "series": ["Loss of NMe2 from M(MeCp)(NMe2)3 as a radical, in the gas", "Loss of X from Zr(MeCp)X3 as a radical, in the gas", "Loss of NMe2 from Zr(NMe2)3Z as a radical, in the gas"], "method": {"program": "The DFT code, in Gaussian basis sets, with all electrons and scalar relativity (X2C).", "structures": "Shapes, conformers and spins were searched with the learned potential OrbMol-v2. The lowest few of each spin were then relaxed in PBE0-D3(BJ), which also gave the harmonic vibrations. That used x2c-TZVPPall on C and H, and the energies' basis on other atoms.", "energies": "Single points on those structures, each with a search for lower electronic states, in x2c-TZVPPall (quadruple zeta from K on) with added diffuse functions, and with no counterpoise correction. Open shells are unrestricted, and so is a singlet where that lowers it. Each species has the spin that is lowest in ωB97M-V, which is the main method. ωB97M(2) is a double hybrid. Its second-order term can fail badly for a partly filled d shell, above all in the first row.", "thermal_terms": "An ideal gas at 1 bar, of rigid rotors with PBE0-D3(BJ)'s unscaled harmonic vibrations. The entropy of modes under about 100 cm⁻¹ is damped by Grimme's formula. Only one conformer counts, so entropies and free energies of floppy molecules are rough. All the methods share these terms, and the spin–orbit shift.", "charges_and_bond_orders": "Intrinsic charges and spin populations come from the DFT code's own form of intrinsic atomic orbitals, and bond orders are Wiberg–Mayer indices in similar orbitals.", "spin_orbit_coupling": "Its shift is that of self-consistent two-component PBE0, in a triple-zeta basis with spin–orbit core potentials on heavy atoms. A light degenerate radical has its first-order lowering instead, and a free F, Cl or Br atom has its hydride's shift plus that lowering (an atom's from the DFT code's built-in PBE atom)."}, "check_against_measurements": "This reaction counts as unchecked, as the check had too few cases like it. On 30 measured transition metals' bond enthalpies (nearly all to F, Cl or methyl, and none of them to Zr or Hf), ωB97M-V is off by a mean of 18 kJ/mol (4.8%), and passes the marks that were set beforehand.", "check_of_the_search": "Of 139 random reactions that were searched again, with 2.5 times the effort and other random starts, 0 of 263 species and 2 of 32 saddles came out over 4 kJ/mol lower. The largest fall in a barrier was 41 kJ/mol (13%). The reaction enthalpies moved by a mean of 0.1 kJ/mol (0.04%). That leaves out 1 whose repeat hadn't ended.", "products_less_reactants": {"enthalpy_at_298_K_kJ_per_mol": {"ωB97M-V": 346.3, "PBE0-D3(BJ)": 332.5, "r²SCAN-D4": 324.1, "ωB97M(2)": 353.1}, "agreement": "The 4 values agree on its sign. They span 29 kJ/mol, or 8% of ωB97M-V's.", "no_value": {"CCSD(T)": "A run failed, or lacked memory."}, "its_parts_kJ_per_mol": {"ωB97M-V electronic energy": 357.1, "spin–orbit shift": 0.0, "PBE0-D3(BJ) zero-point energy": -12.4, "heating to 298 K": 1.6}, "PBE0-D3(BJ)_entropy_at_298_K_J_per_mol_K": 197, "ωB97M-V_Gibbs_energy_at_1_bar_kJ_per_mol": {"298 K": 287, "500 K": 247, "700 K": 208}, "D3(BJ)_dispersion's_part_of_PBE0's_value_kJ_per_mol": 27.5}, "the_broken_bond_in_PBE0-D3(BJ)": {"ligand": "NMe2", "distances_Å": {"Zr–N": 2.069}, "bond_order": 0.89, "relaxed_force_constant_N_per_m": 252, "ligand's_intrinsic_charge_e": -0.36, "ligand's_Bader_charge_e": -0.61, "electronic_energy_to_part_the_unrelaxed_fragments_kJ_per_mol": 370, "their_relaxation_afterwards_kJ_per_mol": {"the rest": -26, "the ligand": -1}}, "ceilings_on_the_rate": {"method": "A rough ceiling, as no path was searched: the equilibrium constant, times the rate at which the two products would rejoin if every collision of hard spheres 5 Å across did so, and at most kT/h. A barrier to rejoining, a change of spin or the need to line up makes the real rate lower, perhaps by powers of ten. It's the forward rate alone, in the high-pressure limit, so a small molecule at a reactor's pressure can be far slower, and a surface far faster. The rates aren't checked against measurements, and an error of 10 kJ/mol changes one 8-fold at 300 °C. The methods share their entropies, whose error can be tenfold too, and isn't in the spread.", "200 °C": {"log10_of_the_rate_per_s": {"ωB97M-V": -18.1, "PBE0-D3(BJ)": -16.6, "r²SCAN-D4": -15.6, "ωB97M(2)": -18.8}, "spread_across_methods_in_powers_of_ten": 3.2, "in_ωB97M-V": {"set_by": "the products' parting", "ΔH_kJ_per_mol": 345, "log10_of_the_prefactor_of_exp(−ΔH/RT)_per_s": 20.0}}, "300 °C": {"log10_of_the_rate_per_s": {"ωB97M-V": -11.5, "PBE0-D3(BJ)": -10.2, "r²SCAN-D4": -9.4, "ωB97M(2)": -12.1}, "spread_across_methods_in_powers_of_ten": 2.7, "in_ωB97M-V": {"set_by": "the products' parting", "ΔH_kJ_per_mol": 344, "log10_of_the_prefactor_of_exp(−ΔH/RT)_per_s": 19.9}}, "400 °C": {"log10_of_the_rate_per_s": {"ωB97M-V": -6.8, "PBE0-D3(BJ)": -5.7, "r²SCAN-D4": -5.1, "ωB97M(2)": -7.3}, "spread_across_methods_in_powers_of_ten": 2.3, "in_ωB97M-V": {"set_by": "the products' parting", "ΔH_kJ_per_mol": 342, "log10_of_the_prefactor_of_exp(−ΔH/RT)_per_s": 19.8}}}, "species": [{"species": "Zr(MeCp)(NMe2)3", "name": "tris(dimethylamido)(methylcyclopentadienyl)zirconium", "formula": "C12H25N3Zr", "spin": "singlet", "starts_relaxed": {"by the learned potential": 32, "by DFT, until clearly higher": 2}, "in_PBE0-D3(BJ)": {"bonds_to_the_centre": [{"ligand": "MeCp", "count": 1, "binds": "by 5 of its 5 possible donor atoms", "distances_Å": {"Zr–C": [2.544, 2.549, 2.554, 2.556, 2.569]}, "sum_of_those_bonds'_orders": 1.02, "ligand's_intrinsic_charge_e": -0.38}, {"ligand": "NMe2", "count": 2, "distances_Å": {"Zr–N": 2.056}, "bond_order": 0.97, "relaxed_force_constant_N_per_m": 269, "ligand's_intrinsic_charge_e": -0.32}, {"ligand": "NMe2", "count": 1, "distances_Å": {"Zr–N": 2.069}, "bond_order": 0.89, "relaxed_force_constant_N_per_m": 252, "ligand's_intrinsic_charge_e": -0.36}], "angles_degrees": {"MeCp–Zr–N": [111, 115, 117], "N–Zr–N": [103, 104, 106]}, "centre's_charge_e": {"intrinsic": 1.36, "Bader": 2.32}, "dipole_moment_D": 0.36, "highest_filled_level_eV": -5.49, "orbital_gap_eV": 5.21, "zero_point_energy_kJ_per_mol": 934.0, "entropy_at_298_K_J_per_mol_K": 638, "strongest_harmonic_infrared_bands_[cm⁻¹,km/mol]": [[986, 358], [2946, 306], [2958, 350], [2964, 154], [2992, 212]], "atoms_Å": "Zr 0.000 0.000 0.000; C -0.306 2.519 -0.185; C -1.167 2.099 0.854; C -2.658 2.167 0.867; C -0.348 1.651 1.918; C 0.999 1.797 1.539; C 1.028 2.329 0.233; H -0.622 2.909 -1.141; H -3.099 1.254 1.271; H -3.060 2.324 -0.134; H -2.999 3.000 1.488; H -0.707 1.258 2.857; H 1.857 1.527 2.136; H 1.910 2.546 -0.351; C -1.799 0.387 -2.459; N -0.560 -0.157 -1.972; C 0.263 -0.638 -3.052; H -1.642 1.240 -3.139; H -2.380 -0.365 -3.013; H -2.431 0.734 -1.637; H 0.511 0.163 -3.766; H 1.201 -1.045 -2.672; H -0.244 -1.430 -3.622; C 3.213 -0.403 0.272; N 1.866 -0.858 0.064; C 1.837 -2.294 -0.124; H 3.860 -0.665 -0.578; H 3.665 -0.861 1.166; H 3.252 0.678 0.393; H 0.813 -2.653 -0.267; H 2.253 -2.827 0.744; H 2.421 -2.597 -1.005; C -1.062 -1.680 2.331; N -1.262 -1.338 0.948; C -2.475 -1.908 0.430; H -1.032 -2.770 2.478; H -1.861 -1.290 2.983; H -0.112 -1.283 2.701; H -2.597 -1.665 -0.627; H -2.477 -3.006 0.518; H -3.369 -1.547 0.965"}}, {"species": "Zr(MeCp)(NMe2)2", "name": "bis(dimethylamido)(methylcyclopentadienyl)zirconium", "formula": "C10H19N2Zr", "spin": "doublet", "⟨S²⟩_in_ωB97M-V": 0.752, "starts_relaxed": {"by the learned potential": 32, "by DFT, until clearly higher": 2}, "in_PBE0-D3(BJ)": {"bonds_to_the_centre": [{"ligand": "MeCp", "count": 1, "binds": "by 5 of its 5 possible donor atoms", "distances_Å": {"Zr–C": [2.465, 2.486, 2.491, 2.556, 2.567]}, "sum_of_those_bonds'_orders": 1.2, "ligand's_intrinsic_charge_e": -0.38}, {"ligand": "NMe2", "count": 1, "distances_Å": {"Zr–N": 2.069}, "bond_order": 0.92, "relaxed_force_constant_N_per_m": 254, "ligand's_intrinsic_charge_e": -0.35}, {"ligand": "NMe2", "count": 1, "distances_Å": {"Zr–N": 2.042}, "bond_order": 0.97, "relaxed_force_constant_N_per_m": 259, "ligand's_intrinsic_charge_e": -0.31}], "angles_degrees": {"MeCp–Zr–N": [114, 127], "N–Zr–N": [117]}, "centre's_charge_e": {"intrinsic": 1.04, "Bader": 1.83}, "centre's_intrinsic_spin_population": 1.0, "dipole_moment_D": 0.66, "highest_filled_level_eV": -3.98, "orbital_gap_eV": 3.09, "zero_point_energy_kJ_per_mol": 718.8, "entropy_at_298_K_J_per_mol_K": 556, "strongest_harmonic_infrared_bands_[cm⁻¹,km/mol]": [[967, 104], [990, 136], [2960, 339], [2965, 92], [2995, 174]], "atoms_Å": "Zr 0.000 0.000 0.000; C -0.694 -2.295 -0.657; C 0.677 -2.256 -1.020; C 1.220 -2.365 -2.405; C 1.421 -2.118 0.164; C 0.533 -2.079 1.265; C -0.775 -2.215 0.756; H -1.519 -2.436 -1.339; H 2.201 -1.897 -2.487; H 1.327 -3.414 -2.697; H 0.558 -1.887 -3.129; H 2.496 -2.033 0.223; H 0.809 -1.998 2.305; H -1.682 -2.223 1.342; C -2.688 0.810 1.458; N -1.359 1.167 1.035; C -1.004 2.486 1.498; H -2.964 -0.181 1.093; H -3.439 1.517 1.074; H -2.783 0.804 2.555; H -1.072 2.562 2.593; H 0.025 2.740 1.226; H -1.660 3.264 1.077; C 2.916 0.795 -1.305; N 1.543 0.961 -0.929; C 0.999 2.219 -1.389; H 3.552 1.589 -0.886; H 3.300 -0.159 -0.946; H 3.046 0.825 -2.398; H 1.499 3.088 -0.935; H -0.073 2.302 -1.141; H 1.067 2.322 -2.480"}}, {"species": "NMe2", "name": "dimethylaminyl radical", "formula": "C2H6N", "smiles": "C[N]C", "spin": "doublet", "⟨S²⟩_in_ωB97M-V": 0.754}], "run_times": ["search over shapes, conformers and spins, with the learned potential OrbMol-v2, 3 runs (9 to 41 atoms): 11 to 439 s each on 4 vCPUs (AMD EPYC).", "PBE0-D3(BJ) relaxations and vibrations, in the DFT code, 2 runs (32 to 41 atoms): 1,022 to 1,257 s each on 16 vCPUs (AMD EPYC).", "single points in four functionals, with PBE0's charges and bond orders, in the DFT code, 2 runs (32 to 41 atoms): 375 to 393 s each on 16 vCPUs (AMD EPYC).", "PBE0-D3(BJ) relaxations and vibrations, in the DFT code (9 atoms): 16 s on 4 vCPUs (AMD EPYC).", "single points in four functionals, with PBE0's charges and bond orders, in the DFT code (9 atoms): 31 s on 4 vCPUs (AMD EPYC).", "PBE0 single points without and with spin–orbit coupling, in the DFT code, 2 runs (32 to 41 atoms): 47 to 190 s each on 16 vCPUs (AMD EPYC).", "CCSD(T) in a triple-zeta basis, and MP2 in a quadruple-zeta one, in the DFT code (41 atoms): 173 s on one H200.", "CCSD(T), not tried on CPUs once it had given no value on a GPU: 2 s on 4 vCPUs (AMD EPYC).", "PBE0 single points without and with spin–orbit coupling, in the DFT code (9 atoms): 23 s on 4 vCPUs (AMD EPYC).", "CCSD(T) in a triple-zeta basis, and MP2 in a quadruple-zeta one, in the DFT code (9 atoms): 28 s on 8 vCPUs (AMD EPYC).", "PBE0-D3(BJ) single points of the two unrelaxed fragments, in the DFT code (32 atoms): 30 s on 16 vCPUs (AMD EPYC)."]}